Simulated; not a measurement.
{"formula": "La2CoMnO6", "space_group": "C2/m", "property": "Bader charges", "method": {"name": "r²SCAN+U (U = 2.3 eV on Co and 1.7 eV on Mn), with Bader's analysis of the density", "program": "our DFT code", "known_error": "In our tests on over 100 crystals, our DFT code's and VASP's mean charges of an element differed by 0.01 e in the median, and by about 0.3 e at most, in perchlorates, where our DFT code's match a calculation with all the electrons."}, "notes": ["A Bader charge is not an oxidation state: in a salt it's usually smaller, and in an alloy it also counts how the atoms share the space.", "Our own script averages the atoms' charges, and gives any maximum of the density on a bond between two like atoms of a non-metal or metalloid to those atoms.", "The remaining notes are on the crystal's structure and ground state.", "In our tests on oxides, the gap in r²SCAN with a U missed measured ones by 0.5 eV on average, and was about as often too wide as too narrow.", "r²SCAN+U can choose the wrong magnetic order, or give one to a crystal that really has none."], "values": {"mean_charges_e": {"La": 2.16, "Co": 1.43, "Mn": 1.97, "O": -1.28}, "mean_basin_volumes_Å3": {"La": 17.3, "Co": 8.2, "Mn": 6.5, "O": 11.4}}, "structure": {"cell": {"a": 9.514, "b": 5.459, "c": 5.568, "beta": 125.38}, "sites": [["La", "4i", 0.2503, 0, 0.7454], ["Co", "2a", 0, 0, 0], ["Mn", "2d", 0, 0.5, 0.5], ["O", "4i", 0.2601, 0, 0.1859], ["O", "8j", 0.0406, 0.2567, 0.3008]], "relaxed_in": "r²SCAN+U (U = 2.3 eV on Co and 1.7 eV on Mn)", "starting_structure": "a calculated one from the Alexandria database"}, "ground_state": {"method": "r²SCAN+U", "program": "our DFT code", "energy_above_hull_meV_per_atom": 0, "magnetic_order": "ferromagnetic"}, "run_times": {"this_property": ["Our DFT code, r²SCAN+U single point with Bader charges (10 atoms, 384 k-points, spin-polarised): 31 s on 16 vCPUs (AMD EPYC)."]}}